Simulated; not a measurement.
{"formula": "Ba2Mg3F10", "space_group": "C2/m", "property": "point defect", "of": {"defect": "Ba vacancy", "site": ["Ba", "4i", 0.1143, 0, 0.7203]}, "method": {"name": "r²SCAN supercell at one k-point, searched from several starting structures in PBEsol, corrected for its size, and set against HSE06's band edges", "program": "VASP 6.6.1, with our DFT code for the band edges and the permittivity, and pydefect 0.10.1 for the correction", "known_error": "This sort of defect wasn't checked systematically, but donors' levels deeper than 0.1 eV were 0.4 eV from measured ones on average, and anion vacancies' 0.6 eV, and localised holes were up to 0.8 eV too deep; formation energies were 0.5 eV off for Schottky and Frenkel pairs, nearly all in halides, and a like calculation of neutral oxygen vacancies was 0.8 eV off."}, "notes": ["The remaining notes are on the crystal's structure and ground state.", "The gap of a halide in r²SCAN is typically 25 to 35% too narrow, by our tests."], "caution": "Some of these results are doubtful; see the notes after them.", "structure": {"cell": {"a": 18.487, "b": 5.931, "c": 7.783, "beta": 112}, "sites": [["Ba", "4i", 0.1143, 0, 0.7203], ["Ba", "4i", 0.2172, 0, 0.3154], ["Mg", "4g", 0, 0.2465, 0], ["Mg", "4i", 0.3227, 0, 0.984], ["Mg", "4i", 0.4262, 0, 0.5456], ["F", "4e", 0.25, 0.25, 0], ["F", "4h", 0, 0.2805, 0.5], ["F", "4i", 0.0168, 0, 0.1801], ["F", "4i", 0.2634, 0, 0.7195], ["F", "4i", 0.3664, 0, 0.2566], ["F", "4i", 0.4781, 0, 0.8179], ["F", "8j", 0.1107, 0.2473, 0.0263], ["F", "8j", 0.148, 0.262, 0.4736]], "relaxed_in": "r²SCAN", "starting_structure": "a calculated one from the Materials Project"}, "values": {"host_band_gap_eV": 9.49, "stable_charges": [0, -1, -2], "further_charges_may_be_stable": true, "transition_levels": [{"charges": "0/-1", "above_valence_band_eV": null, "below_conduction_band_eV": null}, {"charges": "-1/-2", "above_valence_band_eV": 2.98, "below_conduction_band_eV": 6.51, "kind": "hole localised at the defect"}], "formation_energy_with_fermi_level_at_valence_band_top_eV": {"0": null, "-1": 4.23, "-2": 7.2}, "formation_energy_with_fermi_level_in_mid_gap_eV": -2.28, "growth_for_these_energies": {"favours_the_defect": "most", "chemical_potentials_from_elements_at_0_K_eV": {"Ba": -10.45}, "in_equilibrium_with": ["F₂ gas at 1000 K and 1 bar", "solid Ba₂Mg₇F₁₈ (structure by analogy)"]}, "opposite_growth": {"chemical_potentials_from_elements_at_0_K_eV": {"Ba": -0.98}, "in_equilibrium_with": ["elemental Mg", "solid BaF₂ from the Materials Project"], "adds_to_formation_energy_eV": 9.48}, "unpaired_electrons": {"-1": 1, "-2": 0}, "capture_of_a_carrier": {"charge_before": -1, "captures": "electron", "zero_phonon_line_eV": 6.51, "relaxation_energy_eV": 1.89, "mean_phonon_energy_meV": 41, "huang_rhys_factor": 46.3, "classical_barrier_to_nonradiative_capture_eV": 2.82, "emission_peak_if_radiative_eV": 4.62, "emission_width_at_300_K_eV": 0.81}}, "ground_state": {"method": "r²SCAN", "program": "our DFT code", "energy_above_hull_meV_per_atom": 0, "magnetic_order": "none"}, "notes_on_the_results": {"notes": ["Charges from +2 to −2 were calculated, in a supercell of 60 atoms whose images lie 9.7 Å apart. There, at one mean-value k-point, away from Γ, VASP relaxed 51 defect structures with PBEsol, and then, with r²SCAN, the best at each charge that the defect held. A relaxation stops, often at its first step in the second functional, once it is predicted to gain under 4 meV more in the first or 8 meV in the second, and that gain is counted. One that runs out of steps may have up to 50 meV left. The size correction (after Kumagai and Oba) uses a static permittivity of 8.7 to 11.4 by axis. Of two sites it is on the one that is lowest at a charge of −2, by 0.18 eV in PBEsol. Its other charges were started only there, and on another site its levels may differ.", "Aligned by the mean electrostatic potential, HSE06's valence-band top lies 1.08 eV below r²SCAN's, and its conduction-band bottom 0.26 eV above r²SCAN's, whose gap is 8.15 eV with the supercell's settings. Unless it is said below, a deep level stays put while those edges move, so its depth changes by that edge's shift.", "The level (0/−1) isn't given: a further hole may well be held like the one before it, but this method can't show how deeply. At the level (−1/−2) the hole is localised on a single F (one with 3 Ba and 1 Mg neighbours). Its energy is taken from the orbital that it empties, in the distorted cell with that orbital filled, since r²SCAN would spread it out, and moves with the valence-band top from r²SCAN to HSE06. It isn't known whether the defect can turn positive.", "At a charge of −2, its 12 nearest F (at first 2.72 to 3.02 Å away) move about 0.15 Å outwards. At a charge of −1 the defect has the localised hole. 92% of its orbital is on one F. The F's bond to Mg, of 1.91 Å, lengthens by 0.20 Å, and its 3 bonds to Ba, of 2.82 to 2.98 Å, lengthen by between 0.15 and 0.23 Å.", "At a charge of 0 it or the atoms near it can rearrange, but the best such structure that was found misses being stable by 0.57 eV where it comes nearest: one F atom nearby moves 2.3 Å towards the site, and then has 2 Mg at 1.97 to 2.21 Å and 2 Ba at 2.74 to 2.86 Å, while 2 other F atoms move 1.3 to 1.9 Å, and two F have formed a bond of 1.62 Å.", "At a charge of −1 the defect can capture an electron from the conduction-band bottom, which frees 6.51 eV. The atoms then move, by 4.7 amu^½ Å in mass-weighted distance, and give 1.89 eV to phonons, so the emission peaks at 4.62 eV. Of that relaxation, 0.75 eV is the correction for the cell's size, mostly for the ions' polarisation beyond it. The motion and its forces are only those within the cell. By the forces that set off that motion, the phonons' mean energy is 41 meV, and so the Huang–Rhys factor is 46. That makes the band 0.65 eV wide at half its height in the cold, and 0.81 eV at 300 K. The two states' parabolas cross 2.8 eV up, which is the classical barrier to capture without light. Any error in HSE06's gap passes into these energies. Stiff modes rule the phonons' mean energy, so the Huang–Rhys factor is a lower bound. The electron is taken from its band's edge, though by this method it first traps itself in this crystal, by 0.83 eV, which would lower the zero-phonon line by as much. In our tests in GaN, this method's emission peaks were 0.15 to 0.9 eV too low.", "At a charge of +2 and 0 at least one starting structure didn't settle, or rearranged the whole cell, and is left out. At a charge of 0 or above, the vacancy's holes can bond the anions around it in many ways. So further starting structures brought those anions together, or moved one towards the empty site. The most promising new structures, if any, were also relaxed in r²SCAN, and count where it finds them clearly lower. A still lower one isn't ruled out.", "These further numbers aren't settled. By r²SCAN's own states, at +1, 0, −1 and −2, without the trapped one, (0/−2) lies 1.33 eV above the valence-band top, and the metastable (0/−1) lies 2.00 eV above the valence-band top. A carrier in a wide orbital is counted from its band edge there, and moves with it from r²SCAN to HSE06. The energy of so spread a hole depends on the cell. At its one k-point, the perfect crystal's highest filled level lies 0.06 eV below the valence-band top.", "By this method a hole also traps itself in the perfect crystal, by 1.97 eV, so no more than the rest of its depth binds it to the defect.", "These numbers aren't settled, and are only for information. With the Fermi level at the valence-band top, the formation energy came out at 3.98 eV or less at a charge of 0. A bound isn't a run's energy, but that of the next charge with a weakly bound carrier added.", "F₂ is taken as no richer than at 1000 K and 1 bar, and all else is at 0 K. With the Fermi level less than 5.88 eV below the conduction-band bottom its energy is below zero, so it would form until it had pushed the Fermi level back.", "Only the nearest neighbours are listed, so longer bonds may be left out. HSE06 often makes so wide a gap too narrow, by a few tenths of an eV or, in the widest, by over 2 eV, so levels may lie further from one edge or both than is given, and one just inside the true gap may be missed. The edges' error also passes into the formation energies of charged states, and of those with a shallow or localised carrier."]}, "run_times": {"this_property": ["Our DFT code, r²SCAN single point (30 atoms, 24 k-points): 8 s on 16 vCPUs (Intel Xeon).", "Our DFT code, HSE06 single point with band energies (30 atoms, 16 k-points, bands at 1 k-point): 2.1 min on 16 vCPUs (AMD EPYC).", "Our DFT code, r²SCAN single point with band energies (30 atoms, 48 k-points, bands at 4 k-points): 13 s on 16 vCPUs (AMD EPYC).", "Our DFT code, r²SCAN DFPT Γ-point phonons, permittivity and Born charges with their ground state (30 atoms, 24 k-points, further k-points of its own for the field's response): 5 s on one H100 GPU.", "pydefect, finite-size charge corrections, 38 runs: 2 to 4 s each on 4 vCPUs, summing to 97 s.", "Its runs, timed or not, include those on the perfect crystal, and any on an element, but not those behind its hull of competing phases."]}}